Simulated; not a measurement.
{"step": "Rh(hfac)(CO)2* + O* → Rh(CO)2* + CF3C(O)2CHC(CF3)O*", "covered_by": "O*, 10 in the cell, or 5.6 a nm²", "abbreviations": {"hfac": "hexafluoroacetylacetonate, C5HO2F6"}, "face": "Rh(211)", "about": "Part of a network of reactions for the thermal atomic layer deposition of Rh on itself. The slab was cut from the crystal at rev-vdW-DF2's lattice (a = 3.811 Å), and is 8.4 Å thick, with its lowest 50% of atoms held. It has (111) terraces three atoms wide, between (100) steps. In rev-vdW-DF2's tests of this slab with Cl, CO and an adatom, a finer k-mesh than the energies' moved an energy of adsorption by up to 0.02 eV (1.3%), a wider cell (where the site was the same) by 0.006 eV (0.4%), and more held layers by 0.03 eV (1.7%), where the percentages are of those energies' mean size. The clean slab has no moment in rev-vdW-DF2, but r²SCAN+rVV10 has a magnetic state that is 2 meV an atom lower, which isn't used.", "method": "Plane-wave PAW DFT in our DFT code. rev-vdW-DF2 made the structures and vibrations, from starts that learned potentials proposed, and r²SCAN+rVV10, optB88-vdW and RPBE are single points on those structures. optB88-vdW is close kin to rev-vdW-DF2, so their agreement shows little. RPBE has no dispersion, so it binds large fragments too weakly, to the slab and to each other. A star marks what is adsorbed. Energies are electronic, with no zero-point energy unless they say so. PET-MAD ran with D3 dispersion. The slab is Rh120, with its lowest 60 atoms held, in a cell of 1.78 nm² by 25 Å, with a dipole correction. Its k-mesh is 2×2 shifted for structures and 2×2 shifted for energies, which are extrapolated from a Gaussian smearing of 0.2 eV. Each energy had a search for lower electronic states. rev-vdW-DF2's also tested for a magnet, and the other methods have spin only where it found one. In a bond or a structure the slab's atoms are marked (s) and the layer's (l), and z is from the slab's highest atom under the layer alone. Atoms count as bonded within 1.22 times the sum of their covalent radii plus 0.1 Å, and hollows of different stacking aren't told apart. Wavenumbers are with the slab held still, so by the reduced mass the stretch of a bond to one of its atoms is too low, by up to about half where that atom is much the lighter. The layer is held still too, so the stretch of a heavy atom's bond to one of its light atoms can be several times too low. The layer's copies are spectators, and whatever the equation names is added to them. Every structure has that same count, which stay whole on the slab but are arranged anew, and its energy is taken against the layer alone, as its own search arranged it, which needn't be the lowest way. What is added can squeeze the spectators into the rest of a small cell, which can cost more than on a wide face at this coverage. Only a metal atom that is added, bare or in a complex, may bond to spectators, and not if one of its ligands is their like. Any other bond to one counts as another species, and so as another step. Whether such a layer would form, or last at a process's temperature, isn't tested here. Each reactant and product is at its lowest found, in a cell of its own with the whole layer. But Rh(hfac)(CO)2* was sought by landing the free molecule, so a lower form may lie behind a barrier. A path may pass through such a form, and the values still count from the given one.", "the_layer_alone_in_rev-vdW-DF2": {"copies_by_their_bonds": {"O to 3 Rh": 10}}, "search": "The learned potential PET-MAD began 64 scans, tried tops in 32 further arrangements of the spectators, and refined the lowest. DFT tried 1 of its lowest paths, and a lower one may exist. Moves between sites, of the spectators too, are taken to be faster than the step.", "known_errors": ["Against 15 barriers of small molecules on Ru, Rh, Ir and NiAl, derived from measurements (three are those of functionals that match molecular beams, one of them RPBE), the mean absolute error was 0.41 eV (46% of the mean size) in rev-vdW-DF2, 0.50 (55%) in r²SCAN+rVV10, 0.35 (39%) in optB88-vdW and 0.16 (18%) in RPBE. On average rev-vdW-DF2 put the 7 from the gas 0.56 eV (77%) too low, the 5 splittings on the surface 0.29 eV (31%) too low and the 3 recombinations 0.28 eV (22%) too high. In rev-vdW-DF2, 29 differences between them of over 0.2 eV (0.87 on average) were 58% off, and 86% had the right sign. So rev-vdW-DF2 missed our pass mark (0.2 eV and 25%, with differences under 50% off and 85% right in sign). RPBE met it. Trends between faces are barely tested. No measured case had a halogen, a precursor or a large ligand, or was on Mo or a silicide.", "In all 26 whole reactions that were checked against tabulated enthalpies (of metal halides, carbonyls and RuO₄), all four methods put the way from the gaseous precursor to the film too far uphill, by a mean 1.6 to 1.9 eV a molecule (47% to 57% of the mean size). Their spread doesn't show this error, and how it's shared among the steps is unknown.", "That check is of clean faces. Among spectators only two values were checked, water's binding among O on Ru and CO's barrier to burning among O on Rh (with 0.44 of a layer, against the measured 0.5), and the mean absolute error was 0.18 eV (20% of the mean size) in rev-vdW-DF2, 0.33 (37%) in r²SCAN+rVV10, 0.18 (21%) in optB88-vdW and 0.27 (30%) in RPBE. These are too few for a pass.", "A lower arrangement may exist. A fragment that is no step's reactant has seldom had such a start.", "Of 161 random states and tops on covered faces, a search twice as long from another seed found one lower by over 0.1 eV for 29 (18%), by 1.12 eV at most, and only a higher one for 25. It found one for 1 of the 2 that had none.", "In 14 random cases with no spin in the narrower cells, VASP's r²SCAN+rVV10 gave the saddles' heights over their two ends within 0.008 eV of this program's on average (1.0% of their mean size), and 0.04 eV at worst."], "outcome": "The top is a saddle that was converged on DFT's forces, with a negative curvature along its mode. DFT relaxations from its two sides gave the structures before and after it. Those could stop at 0.05 eV/Å, so either may be a shelf and no true minimum. It's the highest point of a path of several stages, not all of which DFT followed.", "top_above_the_reactants_eV": {"covered": {"rev-vdW-DF2": 1.16, "r²SCAN+rVV10": 1.13, "optB88-vdW": 1.15, "RPBE": 1.83, "range": "0.70 eV, 53% of their mean size (0.03 eV without RPBE)"}}, "rates": {"about": "By transition-state theory, at kT/h over the highest in free energy of the top and the two sides, with no tunnelling, diffusion or count of equivalent paths. Where two fragments meet, a constant is per site, and is to be multiplied by both coverages. The adsorbate's atoms vibrate harmonically on a rigid slab, with imaginary modes and those under 50 cm⁻¹ raised to that, which understates the entropy of what is loosely bound. They leave out the layer's own vibrations and the entropy of its arrangements. The products apart have no energy here, so no rise to them is counted.", "°C": [200, 300, 400], "forward": {"rev-vdW-DF2_zero_point_change_to_the_top_eV": -0.05, "rev-vdW-DF2_prefactor_over_the_top_at_300_°C_per_s": "1.6e+12", "log10_rate_constant_per_s": {"rev-vdW-DF2": [0.4, 2.4, 3.9], "r²SCAN+rVV10": [0.7, 2.7, 4.1], "optB88-vdW": [0.5, 2.5, 4.0], "RPBE": [-6.8, -3.5, -1.1], "range": [7.5, 6.2, 5.2], "range_without_RPBE": [0.3, 0.3, 0.2]}}}, "in_rev-vdW-DF2": {"apart": {"Rh(hfac)(CO)2*": "Rh to 5 Rh; C to 1 Rh; C to 2 Rh", "O*": "O to 3 Rh"}, "along_the_path": {"before": {"eV_against_the_top_on_the_structures_mesh": -0.32, "parting_Rh1–O11_Å": 2.18, "forming_C7–O20_Å": 2.87, "bonded": "Rh to 4 Rh; C to 1 Rh (×4); O to 1 Rh; O to 3 Rh"}, "top": {"eV_against_the_top_on_the_structures_mesh": 0.0, "parting_Rh1–O11_Å": 2.16, "forming_C7–O20_Å": 2.07, "bonded": "Rh to 4 Rh; C to 1 Rh (×4); O to 1 Rh; O to 2 Rh"}, "after": {"eV_against_the_top_on_the_structures_mesh": -0.5, "parting_Rh1–O11_Å": 2.12, "forming_C7–O20_Å": 1.42, "bonded": "Rh to 4 Rh; C to 1 Rh (×4); O to 1 Rh (×2); O to 2 Rh"}}, "at_the_top": {"bonds_to_the_slab_Å": {"Rh1–Rh(s)": [2.66, 2.79, 2.8, 2.98], "C2–Rh(s)": [1.94], "C4–Rh(s)": [1.99], "C8–Rh(s)": [2.17], "C10–Rh(s)": [2.26], "O11–Rh(s)": [2.08], "O20–Rh(s)": [1.98, 2.01]}, "own_bonds_Å": {"Rh1–C2": 2.04, "C2–O3": 1.18, "Rh1–C4": 2.01, "C4–O5": 1.18, "Rh1–O6": 2.17, "O6–C7": 1.28, "C7–C8": 1.46, "C8–C10": 1.43, "Rh1–O11": 2.16, "C10–O11": 1.34, "C10–C12": 1.54, "C12–F13": 1.35, "C12–F14": 1.35, "C12–F15": 1.35, "C7–C16": 1.55, "C16–F17": 1.35, "C16–F18": 1.36, "C16–F19": 1.33}, "bader_charge_e": -1.28, "bader_charges_e": {"Rh1": 0.57, "C2": 0.86, "O3": -1.05, "C4": 0.84, "O5": -1.05, "O6": -1.1, "C7": 0.9, "C8": -0.05, "C10": 0.56, "O11": -0.99, "C12": 1.79, "F13": -0.61, "F14": -0.62, "F15": -0.62, "C16": 1.78, "F17": -0.62, "F18": -0.61, "F19": -0.62, "O20": -0.74}, "work_function_eV": {"the_layer_alone": 5.63, "with_it": 6.04}, "wavenumbers_cm-1": "194i 44 48 53 58 70 72 80 95 98 112 116 128 149 175 182 217 228 234 244 284 327 349 352 355 366 391 400 409 428 431 446 462 467 476 491 506 555 573 616 641 663 720 787 835 912 1012 1044 1064 1088 1135 1147 1186 1217 1282 1388 1433 1806 1833 3066", "to_the_nearest_spectators_Å": ["F19–O(l) 2.67", "F15–O(l) 2.76", "C2–O(l) 2.89"]}}, "notes": ["Rh(hfac)(CO)2* is bound differently on the clean face (Rh to 5 Rh; C to 1 Rh (×4); O to 1 Rh), so the two faces' values are of unlike states.", "Some of the clean face's values are from a cell of another width.", "The clean face's top is no saddle.", "The two faces' tops are bound in unlike ways, so their difference includes a change of path."], "doubts": ["Some of these results are doubtful; see the notes after them."], "notes_on_the_results": {"doubts": ["Past the top the new bond has formed, but the products are still joined. DFT didn't follow the rest of the way, so the barrier may be too low."]}, "run_times": ["a search for a fragment's layers with the learned potential PET-MAD (160 atoms): 5,590 s on 16 vCPUs (Intel Xeon).", "anneals by molecular dynamics, and relaxations with a learned potential, and not DFT (130 atoms): 33 s on one shared H100.", "relaxations with a learned potential, and not DFT (130 atoms): 1 s on one shared H100.", "rev-vdW-DF2 relaxation of a slab in our DFT code, 4 runs (130 atoms): 107 to 210 s each on 16 vCPUs (AMD EPYC, Intel Xeon).", "rev-vdW-DF2 single point on a slab in our DFT code, with a search for lower electronic states, 4 runs (130 to 150 atoms): 99 to 1,113 s each on 16 vCPUs (AMD EPYC, Intel Xeon).", "a search for a fragment's poses with the learned potential PET-MAD (139 atoms): 3,197 s on 16 vCPUs (Intel Xeon).", "a search for a step's saddles with the learned potential PET-MAD, 2 runs (140 to 150 atoms): 6,742 to 7,053 s each on 16 vCPUs (AMD EPYC).", "a search for a fragment's poses among spectators with the learned potential PET-MAD (149 atoms): 2,666 s on 16 vCPUs (Intel Xeon).", "rev-vdW-DF2 search for a saddle and its ends in our DFT code, with the learned potential PET-MAD choosing the steps (150 atoms): 4,637 s on 16 vCPUs (Intel Xeon).", "r²SCAN+rVV10 single point on a slab in our DFT code, with a search for lower electronic states, 2 runs (130 to 150 atoms): 222 to 505 s each on 16 vCPUs (AMD EPYC, Intel Xeon).", "optB88-vdW single point on a slab in our DFT code, with a search for lower electronic states, 2 runs (130 to 150 atoms): 93 to 239 s each on 16 vCPUs (AMD EPYC, Intel Xeon).", "RPBE single point on a slab in our DFT code, with a search for lower electronic states, 2 runs (130 to 150 atoms): 68 to 206 s each on 16 vCPUs (AMD EPYC, Intel Xeon).", "rev-vdW-DF2 force constants of an adsorbate by finite differences in our DFT code, 4 runs (150 atoms): 1,474 to 5,429 s each on 16 vCPUs (AMD EPYC, Intel Xeon)."]}